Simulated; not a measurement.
{"formula": "Y2AgCuO4", "space_group": "P-6m2", "property": "spin–orbit splittings at the band edges", "method": {"name": "r²SCAN with spin–orbit coupling", "program": "dft", "known_error": "In our tests on 11 semiconductors with no atom heavier than tellurium, r²SCAN's split-off energies were typically 5% under the measured ones (in Carrier and Wei, arXiv:cond-mat/0403409), while its gaps are usually too narrow, and its spin splittings have had only one test against measurement (Sakano et al., arXiv:1205.3005)."}, "notes": ["The bands, and so the gap, were made self-consistent with spin–orbit coupling, with no atom moved.", "The remaining notes are on the crystal's structure and ground state.", "r²SCAN binds monovalent Cu in oxides too weakly against divalent Cu and the metal, by about 0.1 eV for each Cu atom in our test against measurement. So it makes Cu₂O unstable against CuO and Cu, though the real one is stable.", "r²SCAN puts Cu's and Ag's filled d levels too high, so such a compound's gap is typically 0.8 to 1.5 eV too narrow, and can close."], "values": {"r²SCAN_gap_without_the_coupling_eV": 2.36, "r²SCAN_gap_with_the_coupling_eV": 2.34, "valence_top_at": "H", "conduction_bottom_at": "Γ", "valence_spin_splitting_meV": 8, "conduction_spin_splitting_meV": 0, "conduction_spin_splitting_coefficient_α_eV_Å": "under 0.05"}, "structure": {"cell": {"a": 3.518, "c": 11.87}, "sites": [["Ag", "1a", 0, 0, 0], ["Y", "2h", "1/3", "2/3", 0.2607], ["Cu", "1f", "2/3", "1/3", 0.5], ["O", "2g", 0, 0, 0.1734], ["O", "2i", "2/3", "1/3", 0.3476]], "relaxed_in": "r²SCAN", "starting_structure": "a calculated one from the Open Quantum Materials Database"}, "ground_state": {"method": "r²SCAN", "program": "dft", "energy_above_hull_meV_per_atom": 76, "magnetic_order": "none"}, "notes_on_the_results": {"notes": ["Without the coupling, neither edge is a threefold level that lies clear of the other bands, so no split-off energy is given.", "Spins at the valence edge: the band's two branches lie 7.7 meV apart. The edge is a valley away from the k-points at which time reversal makes them meet, so it has no linear coefficient.", "Spins at the conduction edge: the band's two branches lie within 1 meV of each other. Near Γ they have no splitting that is linear in k, or one with a coefficient under 0.05 eV Å."]}, "run_times": {"this_property": ["r²SCAN+SOC single point with band energies (8 atoms, 98 k-points, with a search for the band edges over many further k-points): 13 s on 16 vCPUs (AMD EPYC)."]}}